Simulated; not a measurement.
{"formula": "KV2O4(IO3)3", "space_group": "Ima2", "property": "an insulator's gap by GW with its levels iterated, and r²SCAN's screening held", "method": {"name": "evGW₀, starting from the crystal as relaxed in r²SCAN", "program": "VASP 6.6.1; our DFT code", "as_run": ["evGW₀, by VASP on top of our DFT code's G₀W₀, on the structure that r²SCAN relaxed in our DFT code, without spin–orbit coupling or phonons. The levels in G are iterated, while the orbitals and the screening stay r²SCAN's."], "by_quantity": ["band gap, least direct gap: evGW₀"], "in_general": "The quasiparticle levels are put back into the Green's function until they reproduce themselves, while the orbitals and the screening stay r²SCAN's. That suits s and p semiconductors, and fails where r²SCAN's bands are poor. Spin–orbit coupling and phonons are left out. On nine simple solids it missed measured gaps, with phonons' effect removed, by 0.1 eV on average and 0.4 at worst. Those tests extrapolated the basis, where this calculation takes our DFT code's correction for it, and their errors needn't hold where compact d or f levels form a band edge. Our DFT code calculates the first step and VASP the further cycles. Our own scripts extrapolate the first step in k-points, apply our DFT code's correction for the incomplete basis, add the cycles' change, and interpolate onto denser bands."}, "notes": ["evGW₀, by VASP on top of our DFT code's G₀W₀, on the structure that r²SCAN relaxed in our DFT code, without spin–orbit coupling or phonons. The levels in G are iterated, while the orbitals and the screening stay r²SCAN's."], "caution": "Some of these results are doubtful; see the notes after them.", "values": {"band_gap_by_evGW₀_in_eV": 3.53, "least_direct_gap_by_evGW₀_in_eV": 3.53}, "structure": {"cell": {"a": 13.806, "b": 10.267, "c": 8.093}, "sites": [["K", "4b", 0.25, 0.1064, 0.0047], ["V", "8c", 0.129, 0.017, 0.4594], ["I", "4b", 0.25, 0.7199, 0.2141], ["I", "8c", 0.0113, 0.2457, 0.2268], ["O", "4a", 0, 0, 0.5043], ["O", "4b", 0.25, 0.5191, 0.8795], ["O", "4b", 0.25, 0.6525, 0.4179], ["O", "8c", 0.0408, 0.1581, 0.9037], ["O", "8c", 0.1005, 0.11, 0.2551], ["O", "8c", 0.0973, 0.6597, 0.7982], ["O", "8c", 0.1496, 0.6175, 0.1309], ["O", "8c", 0.1531, 0.141, 0.5743]], "relaxed_in": "r²SCAN", "starting_structure": "a measured one from the Crystallography Open Database"}, "notes_on_the_results": {"notes": ["Band gap by evGW₀: 3.53 eV, direct, at the zone-boundary point k = (1, 0, 0). Other k-points, in another valley or along a flat band, lie so near an edge in energy that whether the gap is direct is too close to tell. Taken at face value, the valence band is 0.03 eV lower at the zone-boundary point k = (0.5, 0.5, 0) than at the zone-boundary point k = (1, 0, 0). Here k is in the reciprocal axes of the conventional cell.", "Between the two edge states r²SCAN gives a gap of 1.85 eV, one step of GW from it gives 3.09 and evGW₀ gives 3.53.", "One step keeps only the share Z of the correction, 0.73 at the top and 0.70 at the bottom.", "Convergence: the first step is our DFT code's, extrapolated in its k-mesh, and with that program's own correction for its incomplete basis, which VASP's cycles lack. What the cycles add to it is VASP's, on 4 k-points with the screening cut off at 100 eV. The numerical error is about ±0.27 eV, its largest part from the first step. That error's share from the basis isn't measured for this crystal, but is taken as 40% of G₀W₀'s correction for it, and at least 0.25 eV, with more for the cycles.", "The compact d levels of V converge very slowly with the basis in GW, so where they form a band edge, the gap rests on our DFT code's correction for that basis, and may be off by a few tenths of an eV. But its accuracy isn't established for V, where the error may be larger. Spin–orbit coupling changes r²SCAN's gap by under 0.02 eV, which isn't included."], "on_the_method": {"caveats": ["The compact d levels of V converge very slowly with the basis in GW, so where they form a band edge, the gap rests on our DFT code's correction for that basis, and may be off by a few tenths of an eV. But its accuracy isn't established for V, where the error may be larger.", "The numerical error is about ±0.27 eV, its largest part from the first step. That error's share from the basis isn't measured for this crystal, but is taken as 40% of G₀W₀'s correction for it, and at least 0.25 eV, with more for the cycles."], "uncertainty_of_the_calculation": {"band gap": "0.27 eV"}}}, "run_times": {"this_calculation": ["Our DFT code, G₀W₀@r²SCAN quasiparticle energies with their ground state, 2 runs (38 atoms, 1,467 bands, 100 eV screening cutoff): 42 s (4 k-points) and 2.1 min (9 k-points) on 16 vCPUs (AMD EPYC).", "Our DFT code, G₀W₀@r²SCAN quasiparticle energies without the basis correction, with their ground state (38 atoms, 9 k-points, 1,467 bands, 100 eV screening cutoff): 59 s on 16 vCPUs (Intel Xeon).", "Our DFT code, G₀W₀@r²SCAN quasiparticle energies with the basis correction, with their ground state (38 atoms, 9 k-points, 897 bands, 100 eV screening cutoff): 68 s on 16 vCPUs (Intel Xeon).", "Our DFT code, r²SCAN single point with band energies (38 atoms, 3×3×3 k-mesh, bands at 3 k-points): 31 s on 16 vCPUs (AMD EPYC).", "Our DFT code, r²SCAN+SOC single point with band energies (38 atoms, 3×3×3 k-mesh, with a search for the band edges over many further k-points): 72 s on 16 vCPUs (AMD EPYC)."]}}